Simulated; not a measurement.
{"formula": "FeAu5", "space_group": "P-62m", "property": "optical response and colour of a metal", "method": {"name": "r²SCAN", "program": "dft", "known_error": "In our tests on 21 metals, its reflectance near 633 nm missed the measured one by 4 percentage points in the median, but by 19 to 28 in copper, TiN and AuAl₂, and in an earlier test by 38 in VN."}, "notes": ["The spectrum is that of independent particles, without local fields or spin–orbit coupling. The free electrons' damping isn't calculated, but taken as 0.1 eV. The transitions between bands are smeared by 0.1 eV, and their lifetimes, which would smooth peaks and dips, are left out.", "A reflectance is a flat surface's at normal incidence, and the colour is that of its mirror reflection in daylight. They and ε are means over polarisations. The film is free-standing and has that mean ε, and the sunlight is AM1.5G. The sphere is far smaller than the wavelength, and a value for a range is a mean over photon energy.", "r²SCAN puts the filled d bands of Au too high, so any transitions from them begin too low, in a true metal by some tenths of an eV. These are the figures of the magnetic order that is given, and can change much with that order. The plasma energy and colour can be far off if the moments are false.", "The lowest plasmon is taken as the first energy at which ε₁ rises through zero with an ε₂ under 2, or under 5 if that zero is sharp.", "The remaining notes are on the crystal's structure and ground state.", "r²SCAN puts the magnetic metals Cr, Fe and Co too low in energy beside many of their compounds, so one that has been made can seem unstable, most of all where that element is among its competing phases.", "r²SCAN can give a metal moments that are too large, or that the real one lacks, and can choose the wrong order."], "caution": "The crystal's structure or ground state is in some doubt; see the notes after the results.", "values": {"unscreened_plasma_energy_of_free_electrons_eV": 6.66, "least_unscreened_plasma_energy_over_polarisations_eV": 6.44, "polarisation_of_plasmon_and_onset": "none, as they are those of the mean ε", "lowest_plasmon_eV": null, "interband_onset_eV": null, "reflectance_percent": {"450 nm": 57, "550 nm": 55, "633 nm": 66, "650 nm": 66}, "permittivity_at_633_nm": {"ε1": -10, "ε2": 15}, "interband_ε2": {"0.5 eV": 58, "0.75 eV": 34, "1 eV": 26, "1.25 eV": 18, "1.5 eV": 16, "2 eV": 13, "3 eV": 8.9, "5 eV": 5.7}, "plasmonic_quality_−ε1/ε2_at_633_nm": 0.69, "colour_CIELAB": {"L*": 81, "a*": 4, "b*": 2, "C*": 5}, "sunlight_absorbed_by_an_opaque_piece_percent": 30, "daylight_through_a_10_nm_film_percent": 30, "width_of_hyperbolic_range_eV": 0.0, "absorption_of_a_small_sphere_in_water_um2_per_um3": {"400 to 700 nm": 21, "700 to 1350 nm": 4.4}, "mean_interband_ε2_from_800_to_2500_nm": 27}, "structure": {"cell": {"a": 4.927, "c": 4.816}, "sites": [["Fe", "1a", 0, 0, 0], ["Au", "2c", "1/3", "2/3", 0], ["Au", "3g", 0.326, 0, 0.5]], "relaxed_in": "r²SCAN", "starting_structure": "a calculated one from the Alexandria database"}, "ground_state": {"method": "r²SCAN", "program": "dft", "energy_above_hull_meV_per_atom": 64, "magnetic_order": "ferromagnetic", "kind_of_order_is_decided_in_this_method": false}, "notes_on_the_results": {"notes": ["The free electrons' plasma energy is 6.66 eV (6.4 across c and 7.1 along c). The mean ε₁ first rises through zero at 6.36 eV, but with an ε₂ of 3.9 that is too damped to count as a plasmon. With such a loss a zero counts only if its width is under a fifth of its energy, and this one's width is 6.16 eV. The mean ε has no plasmon up to 24 eV.", "The mean ε₂ of the transitions between bands is already over 1 at 0.3 eV, the lowest energy that is looked at, so no onset is given.", "At 633 nm, depending on the polarisation, it reflects 65% across c and 68% along c, a contrast of 3 points.", "The absorption of a small sphere of it in water has no strong, clear peak between 0.5 and 5 eV, but rises to 76 μm² per μm³ by 5 eV. The sphere's plasmon needs ε₁ near −3.5 and a small ε₂.", "From 6.27 eV to 6.48 eV, ε₁ is negative for one polarisation and positive for another. But to count as hyperbolic it has to be larger in size than ε₂ in both, and no such range is 0.05 eV wide. Within that stretch it comes nearest at 6.40 eV, where ε is 0.15 + 4.1i across c and −0.13 + 3.5i along c.", "The remaining notes are on the crystal's structure and ground state.", "The magnetic order is undecided, since the lowest states are too close to rank with confidence."]}, "run_times": {"this_property": ["r²SCAN single point with independent-particle optics (6 atoms, 10×10×10 k-mesh, 96 bands, k·p interpolation between the k-points, spin-polarised): 4.1 min on 4 vCPUs (Intel Xeon)."]}}